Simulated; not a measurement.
{"formula": "Mg3PtCu2", "space_group": "P-3m1", "property": "orbital make-up of the electronic states", "method": {"name": "r²SCAN, with Löwdin's projections of the states", "program": "our DFT code", "known_error": "In our tests on 61 crystals, our DFT code and VASP agreed within 0.05 eV on a centre and 1 point on a share nine times in ten, but another choice of orbitals often changes a share by 10 to 60% of itself, and typically moves a centre by 0.1 eV, or by 0.3 for an early metal's d and 0.7 for a metal's p."}, "notes": ["Our DFT code projects the states on free atoms' orbitals, made orthogonal by Löwdin's method, and our own script averages over energy, so counts and shares are approximate.", "A shell's centre is the mean energy of the middle 80% of its filled states, over all its element's atoms, and its marks are the means around their 10% and 90% points. Its count includes its share of the bonds, so a formally empty shell has one too.", "Energies are from the Fermi level, and states are counted down to −12 eV. A shell may have gaps between its marks, so its centre is a mean and needn't be a level. Weight in a distant band can pull a mark far out, and the centre too.", "Densities of states are of both spins, and are converged to about 5%, except beside narrow peaks and in dips. Those at the Fermi level are averaged over about 0.1 eV, so beside a steep edge they take in its tail.", "These states are calculated without spin–orbit coupling, which would split Pt 5d."], "caution": "Some of these results are doubtful; see the notes after them.", "structure": {"cell": {"a": 4.42, "c": 10.839}, "sites": [["Mg", "2c", 0, 0, 0.2497], ["Mg", "2d", "1/3", "2/3", 0.0829], ["Mg", "2d", "1/3", "2/3", 0.583], ["Pt", "2d", "1/3", "2/3", 0.8328], ["Cu", "1a", 0, 0, 0], ["Cu", "1b", 0, 0, 0.5], ["Cu", "2d", "1/3", "2/3", 0.3331]], "relaxed_in": "r²SCAN", "starting_structure": "a calculated one from the Alexandria database"}, "values": {"filled_shells": {"Pt 5d": {"electrons_per_atom": 9.5, "centre_eV": -3.43, "lower_mark_eV": -4.6, "upper_mark_eV": -2.2}, "Cu 3d": {"electrons_per_atom": 9.9, "centre_eV": -3.11, "lower_mark_eV": -3.9, "upper_mark_eV": -2.5}}, "states_at_the_fermi_level_per_eV_per_atom": 0.31, "mean_states_per_eV_per_atom_in_ranges_from_the_fermi_level": {"−1.5 to 0 eV": 0.32, "−0.3 to 0 eV": 0.31, "0 to 0.3 eV": 0.3, "0 to 1.5 eV": 0.27}, "shares_at_the_fermi_level_percent": {"Pt 5d": 10, "Cu 3d": 7, "the rest": 83}, "states_at_the_fermi_level_per_eV_per_atom_of_its_element": {"Pt 5d": 0.19, "Cu 3d": 0.063}}, "ground_state": {"method": "r²SCAN", "program": "our DFT code", "energy_above_hull_meV_per_atom": 61, "magnetic_order": "none"}, "notes_on_the_results": {"notes": ["Within 1.5 eV of the Fermi level the density of states, per eV and atom and averaged over about 0.1 eV, is highest (0.36) at −1.30 eV. Within 1.5 eV of the Fermi level it is lowest (0.23) at +1.05 eV.", "The rest of the states lies in shells that aren't named, such as most elements' outer s, or in no orbital, as between the atoms. At the Fermi level it is so large that the named shells are a poor description. Most metals' empty p shells aren't projected on, so their neighbours' counts and shares take in part of that weight."]}, "run_times": {"this_property": ["Our DFT code, r²SCAN single point with density of states (12 atoms, 324 k-points, 1,734-point k-mesh for the density of states): 17 s on 16 vCPUs (AMD EPYC)."]}}